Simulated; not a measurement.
{"property": "migration barrier of a dopant or an impurity", "host": "Si", "host_structure": "diamond-cubic", "guest": "He", "defect": "interstitial He", "charge": 0, "unpaired_electrons": 0, "choice_of_charge": "Only this charge was tried. It needn't be the stable one at a given Fermi level.", "definition": "The highest point of the lowest path that was found on which the guest can travel without end in at least one direction, counted from the defect's lowest form (a form is a relaxed local minimum), at a fixed charge and spin. As for diffusion in equilibrium, the path needn't pass through that form, though a guest that starts there has to get out of it first. The guest may take a host atom's site while that atom stays beside it (within 3.3 Å for the lowest form, unless the path has a lower one, and about 4.7 Å on the way, or 0.3 Å more in the larger cell). It leaves out the energy to form the defect, and any trapping at others.", "method": "Plane-wave PAW DFT in our DFT code, on the host's r²SCAN lattice, with the supercell fixed and all atoms free. Forms were relaxed from many starts and joined by climbing-image elastic bands, in r²SCAN at 420 eV, in 64 sites with 2×2×2 k-points. The search then went on from its low forms and hops in 216 sites with one mean-value k-point. In all it took 27 relaxations and 9 bands in r²SCAN. r²SCAN's barrier is from single points on the deciding structures, at 520 eV with 2×2×2 k-points. HSE06's adds to each of those the change from r²SCAN to HSE06 in the 64-site cell, where both relaxed the forms and the bands. HSE06 had no search of its own. The barrier has no spin polarisation. Single points at 420 eV, with the searches' k-points, then tested the lowest form and the highest saddle against r²SCAN's triplet and, if that lay under 2.5 eV above, against a start with opposite spins. Warnings about magnetism can come from those. There is no zero-point, thermal, spin–orbit or added dispersion term.", "known_errors": "Against measured barriers of interstitials, r²SCAN missed 13 in covalent semiconductors, mostly silicon, by 0.11 eV on average (at worst 0.75 too low); 5 of H, Li and He in TiO₂, SnO₂ and In₂O₃ by 0.42 eV on average (at worst 1.15 too low); and 10 loosely measured ones, most in nitrides, by 0.43 eV on average (at worst 1.15 too low). HSE06 did about as well. None was of a halogen or in HfO₂, ZrO₂ or Al₂O₃, and a measured barrier can include trapping or be along a harder direction. The search can miss a lower form or path. A second one, with other random starts and twice the effort, moved 3 of 97 barriers by over 0.1 eV. VASP, on the same structures, came within 0.02 eV of 18 r²SCAN barriers of closed-shell defects in hosts with a gap, on average, and 0.11 at worst.", "migration_barrier_eV": {"r2SCAN": 0.75, "HSE06": 0.73}, "r2SCAN_barrier_is_for_travel": "in all three dimensions", "directions": {"about": "These are r²SCAN's as relaxed, and those by extent count from form A. Directions and planes are in the conventional cell, and stand for their equivalents, which together may span more dimensions than one path does. All but the lowest had a lighter search, and so are upper bounds.", "r2SCAN_barriers_by_extent_of_travel_eV": {"in all three dimensions": 0.76}}, "path": {"about": "Structures and energies here are r²SCAN's as relaxed, before the final single points, and energies count from form A. A letter stands for all of a form's copies by symmetry, and a hop may be taken either way. Up to five of the lowest forms are listed, with those on the path. Other atoms than those named may lie well off their sites.", "forms": {"A": {"r2SCAN_energy_eV": 0.0, "is": "He between the sites. Nearest to the guest are 4 Si at 2.40 to 2.41 Å and 6 Si at 2.73 to 2.74 Å."}}, "hops": [{"hop": 1, "between": ["A", "A"], "largest_moves": "He by 2.4 Å", "r2SCAN_energies_along_it_eV": [0.0, 0.37, 0.76, 0.58, 0.16, 0.0], "is_the_highest": true}], "a_sequence_of_hops_that_repeats": [1], "at_the_highest_saddle": "Nearest to the guest are 6 Si at 2.33 Å."}, "r2SCAN_as_relaxed_by_sites_in_the_supercell_eV": {"64": 0.76, "216": 0.76, "64, for the larger cell's form and saddle": 0.76}, "structures": {"about": "The cells are the host's r²SCAN ones. The atoms are those within 4.5 Å of the guest, in Å from it, as r²SCAN relaxed them. The saddle needn't lie beside the lowest form.", "space_group": "Fd-3m (227)", "conventional_cell_ang": [[5.444, 0.0, 0.0], [0.0, 5.444, 0.0], [0.0, 0.0, 5.444]], "supercell_ang": [[0.0, -16.332, 0.0], [-16.332, 0.0, 0.0], [0.0, 0.0, -16.332]], "lowest_form": ["He 0.00 0.00 0.00", "Si 1.38 1.39 1.39", "Si 1.38 -1.39 -1.39", "Si -1.39 -1.39 1.39", "Si -1.39 1.39 -1.39", "Si 2.73 0.00 0.00", "Si 0.00 0.00 2.73", "Si 0.00 -2.73 0.00", "Si 0.00 2.74 0.00", "Si 0.00 0.00 -2.74", "Si -2.74 0.00 0.00"], "highest_saddle": ["He 0.00 0.00 0.00", "Si 2.09 0.72 0.73", "Si -0.72 -2.09 0.73", "Si 0.72 2.09 -0.72", "Si -2.09 -0.72 -0.72", "Si -0.72 0.72 -2.09", "Si 0.72 -0.72 2.10", "Si 2.02 -2.02 -2.02", "Si -2.02 2.02 2.02", "Si 0.66 -3.40 -0.66", "Si 3.40 -0.66 -0.66", "Si -0.66 3.40 0.66", "Si -3.40 0.66 0.66", "Si 0.66 -0.66 -3.40", "Si -0.66 0.66 3.40"]}, "warnings_in_any_run_including_those_set_aside": {"cutoff_below_recommended": "The cutoff of 420 eV is below the recommended 700 eV.", "lost_moment": "An atom or the cell lost its initial magnetic moment."}, "run_times": ["a first look at one charge, with several r²SCAN relaxations side by side, in our DFT code (65 atoms): 191 s on 16 vCPUs (AMD EPYC).", "a stretch of the search, which is many r²SCAN relaxations and elastic bands, in our DFT code, 2 runs (65 to 217 atoms): 758 to 1,051 s each on 16 vCPUs (AMD EPYC).", "r²SCAN single point, in our DFT code, 2 runs (65 atoms): 29 to 41 s each on 16 vCPUs (AMD EPYC).", "r²SCAN single point, at the higher cutoff and on the finer mesh, in our DFT code, 2 runs (217 atoms): 143 to 186 s each on 16 vCPUs (AMD EPYC).", "relaxations in r²SCAN and then in HSE06, in our DFT code (65 atoms): 205 s on 16 vCPUs (AMD EPYC).", "elastic bands in r²SCAN and then in HSE06, with their ends' relaxations, in our DFT code (65 atoms): 504 s on 16 vCPUs (AMD EPYC).", "HSE06 single point, in our DFT code (65 atoms): 240 s on 16 vCPUs (AMD EPYC).", "r²SCAN single points that test a closed shell against spin-polarised states, in our DFT code (217 atoms): 367 s on 16 vCPUs (AMD EPYC).", "r²SCAN and HSE06 single points that test a closed shell against spin-polarised states, in our DFT code, 2 runs (65 atoms): 1,148 to 1,158 s each on 16 vCPUs (AMD EPYC)."]}